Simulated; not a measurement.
{"formula": "Ta3Al2C", "space_group": "P4_132", "property": "surface energy and work function", "of": {"face": "(1 1 1)", "terminations": ["Ta (out of Ta3C), with Al at 0.35 Å beneath it as cut", "Ta2C (out of Ta3C), with Al at 0.35 Å beneath it as cut"]}, "method": {"name": "r²SCAN on a slab", "program": "dft", "known_error": "In our r²SCAN tests, work functions were 0.2 eV too low on average and up to 0.7 (37 faces of 16 crystals), and five elements' mean surface energies within 21% of measurement; compounds' are untested."}, "notes": ["The surface stress is rough: in our test on one face of a metal, it went from 0.8 to 1.9 N/m with the mesh and the thickness.", "The cut shares one plane's atoms unevenly between the two sides, and a face that ends in a whole plane can have very different values.", "The cut breaks 31.3 Ta–Al (2.90 to 3.01 Å), 13.9 Ta–Ta (2.94 to 2.98 Å), 7.0 Ta–C (2.21 Å) and 3.5 Al–Al (2.61 Å) bonds per nm², for the two new faces together.", "The slab's two sides differ, so its energy and stress are their means, and any pair of numbers is in the order of the terminations.", "The slab is bare and stoichiometric. A learned potential (PET-OMat) chose its cut and starting positions, from which r²SCAN relaxed it, with its middle held. A reconstruction may have been missed, and no other thickness was tried.", "The values leave out spin–orbit coupling."], "structure": {"cell": {"a": 7.059}, "sites": [["Ta", "12d", 0.125, 0.205, 0.455], ["Al", "8c", 0.0705, 0.0705, 0.0705], ["C", "4a", 0.375, 0.375, 0.375]], "relaxed_in": "r²SCAN", "starting_structure": "a calculated one from the Materials Project", "slab": {"atoms": 72, "thickness_A": 12.2, "surface_cell": {"a": 9.98, "b": 9.98, "gamma": 60.0}}}, "values": {"mean_surface_energy_J_per_m2": 2.71, "work_function_eV": [4.13, 3.95], "mean_tensile_surface_stress_averaged_over_directions_N_per_m": 2.0, "outer_atoms_move_out_from_slab_middle_A": [{"Ta": -0.2}, {"Ta": -0.2, "C": -0.35}]}, "ground_state": {"method": "r²SCAN", "program": "dft", "energy_above_hull_meV_per_atom": 0, "magnetic_order": "none"}, "notes_on_the_results": {"notes": ["Another cut of this face gives 2.61 J/m², as the mean of its two sides."]}, "run_times": {"this_property": ["The learned potential PET-OMat, first guess at the structure, which DFT may not use (24 atoms): 8 s on 4 vCPUs (Intel Xeon).", "The learned potential PET-OMat, screening and relaxations of candidate slabs, 4 runs: from 35 s (at most 112 atoms, 1 face) to 2.1 min (at most 200 atoms, 3 faces) on 16 vCPUs, summing to 6.2 min.", "r²SCAN relaxation in a fixed cell, 5 runs (cell with vacuum): from 4.8 min (72 atoms, 16 k-points, 6 steps) to 34 min (96 atoms, 16 k-points, 7 steps) on 16 vCPUs (AMD EPYC), summing to 82 min.", "r²SCAN single point, 9 runs: from 40 s (24 atoms, 640 k-points) to 9.7 min (96 atoms, 36 k-points, cell with vacuum) on 16 vCPUs, summing to 35 min.", "Together these used 33 vCPU-hours.", "These runs were for 5 cuts of its faces together."]}}